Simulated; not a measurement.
{"formula": "Am5Ru2O12", "space_group": "C2/m", "property": "Bader charges", "method": {"name": "r²SCAN, with Bader's analysis of the density", "program": "our DFT code", "known_error": "In our tests on over 100 crystals, our DFT code's and VASP's mean charges of an element differed by 0.01 e in the median, and by about 0.3 e at most, in perchlorates, where our DFT code's match a calculation with all the electrons."}, "notes": ["Sites are numbered by element in the order of the structure's list, and are given only where an element's atoms differ by 0.05 e or more.", "A Bader charge is not an oxidation state: in a salt it's usually smaller, and in an alloy it also counts how the atoms share the space.", "Our own script averages the atoms' charges, and gives any maximum of the density on a bond between two like atoms of a non-metal or metalloid to those atoms.", "Electrons between the atoms, as in an electride, count as an atom's unless the density has a maximum there.", "The values leave out spin–orbit coupling.", "The remaining notes are on the crystal's structure and ground state.", "Nearly all the compounds of Am from which the hull is built are copies of like elements' compounds, so a missing competing phase is likelier than usual.", "A partly filled 5f shell has several states in r²SCAN, and a calculation can end in one that is up to 0.1 eV per atom above the lowest, with another gap and another ranking of the magnetic orders. In our tests against measurement, r²SCAN bound trivalent americium too weakly, by about 0.8 eV for each Am atom, and tetravalent by 0.4. So it can make americium divalent where it really isn't.", "The ground state's moments on americium are the spins alone, without the orbital moments that spin–orbit coupling brings. In trivalent americium, the usual kind, the orbital moment cancels the spin, so americium may really have no moment.", "r²SCAN puts the filled 5f levels of americium too high and the empty ones too low, which can close a gap, and then makes its magnetic order unreliable.", "Without a U, r²SCAN can turn an insulating oxide or halide with moments into a metal.", "The magnetic orders were compared without spin–orbit coupling, which is strong on Ru, and can change which is lowest.", "r²SCAN can give a metal moments that are too large, or that the real one lacks, and can choose the wrong order."], "caution": "The crystal's structure or ground state is in some doubt; see the notes after the results.", "structure": {"cell": {"a": 12.651, "b": 5.81, "c": 7.493, "beta": 107.37}, "sites": [["Am", "2a", 0, 0, 0], ["Am", "4i", 0.3101, 0, 0.149], ["Am", "4i", 0.3133, 0, 0.6636], ["Ru", "4h", 0, 0.2352, 0.5], ["O", "4i", -0.0009, 0, 0.6909], ["O", "4i", 0.4995, 0, 0.3191], ["O", "8j", 0.1529, 0.25, 0.074], ["O", "8j", 0.1648, 0.2585, 0.5844]], "relaxed_in": "r²SCAN", "starting_structure": "a guess, made by putting other elements into another crystal's structure, with its cell estimated from like compounds, by learned potentials and a fit to DFT's volumes"}, "values": {"mean_charges_e": {"Am": 2.17, "Ru": 1.76, "O": -1.2}, "charges_of_unlike_sites_e": {"Am1": 2.2, "Am2": 2.15, "Am3": 2.17, "O1": -1.06, "O2": -1.15, "O3": -1.3, "O4": -1.18}, "mean_basin_volumes_Å3": {"Am": 17.2, "Ru": 10.6, "O": 13.0}}, "ground_state": {"method": "r²SCAN", "program": "our DFT code", "energy_above_hull_meV_per_atom": 17, "magnetic_order": "ferrimagnetic"}, "notes_on_the_results": {"notes": ["The remaining notes are on the crystal's structure and ground state.", "Spin–orbit coupling takes the ground state's density of states at the Fermi level from 0.52 to 0.69 per eV per atom. So large a change may come from a sharp peak, and is then unreliable."]}, "run_times": {"this_property": ["Our DFT code, r²SCAN single point with Bader charges (19 atoms, 384 k-points, spin-polarised): 78 s on 16 vCPUs (AMD EPYC)."]}}